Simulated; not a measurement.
{"formula": "AgGaO2", "space_group": "R-3m", "property": "relaxed structure and ground state", "method": {"name": "revPBE+D3", "program": "dft", "in_general": "The crystal is relaxed with density functional theory in a plane-wave PAW code, using revPBE+D3, with spin. That is revPBE, a GGA functional, with the D3(BJ) correction for dispersion forces. DFT starts from a learned potential's guess (PET-MAD or PET-OMat) where that lies near the starting structure, and from the starting structure too where the guess goes far. A few collinear magnetic orders are tried wherever a moment survives, and the relaxation keeps the starting symmetry unless such an order lowers it. All this is at 0 K, for perfectly ordered crystals, without zero-point energy, spin–orbit coupling or a Hubbard U."}, "values": {"volume_Å3_per_atom": 12.14, "density_g_per_cm3": 7.17, "formation_energy_eV_per_atom": -1.185, "band_gap_eV": 0.65, "least_direct_gap_eV": 1.78, "magnetic_order": "none"}, "structure": {"cell": {"a": 2.997, "c": 18.732}, "sites": [["Ag", "3a", 0, 0, 0], ["Ga", "3b", 0, 0, 0.5], ["O", "6c", 0, 0, 0.1123]], "relaxed_in": "revPBE+D3", "starting_structure": "a calculated one from the Open Quantum Materials Database", "before_relaxation": {"space_group": "R-3m", "cell": {"a": 2.991, "c": 18.741}, "sites": [["Ag", "3a", 0, 0, 0], ["Ga", "3b", 0, 0, 0.5], ["O", "6c", 0, 0, 0.1125]]}}, "notes_on_the_results": {"notes": ["Relaxed AgGaO₂: space group R-3m, 4 atoms in the primitive cell, 12.14 Å³ per atom, 7.17 g/cm³", "Neighbours: Ag has 2 O at 2.10 Å (180° apart) and 6 Ag at 3.00 Å. Ga has 6 O at 2.01 Å [GaO₆ octahedron, angles 83 to 97°]. O has 3 Ga at 2.01 Å and 1 Ag at 2.10 Å. The shortest Ga–Ga distance is 3.00 Å and Ag–Ga 3.57 Å.", "Formation energy: −1.185 eV per atom, from fcc Ag (space group Fm-3m), α-Ga (space group Cmce) and O₂ molecules.", "Magnetism: no moments. No lower state came from starting with parallel or opposed spins.", "Band gap (revPBE+D3): 0.65 eV, indirect, from the zone-boundary point k = (0, 0.5, 1) to Γ. The least direct gap is 1.78 eV, at Γ. Here k is in the reciprocal axes of the conventional cell."]}, "run_times": {"this_calculation": ["revPBE+D3 single point, 5 runs: from 5 s (4 atoms, 392 k-points, light settings) to 9 s (8 atoms, 196 k-points, spin-polarised, light settings) on 4 vCPUs (Intel Xeon), summing to 33 s.", "revPBE+D3 relaxation (4 atoms, 400 k-points, 6 steps): 7 s on 4 vCPUs (Intel Xeon).", "revPBE+D3 single point with band energies, 2 runs (4 atoms, 512 k-points): 3 s (bands at 10 k-points) and 9 s (bands at 267 k-points) on 4 vCPUs.", "s-dftd3, D3 dispersion energies at several volumes (4 atoms): 1 s on 4 vCPUs (Intel Xeon).", "Together these used 3.5 vCPU-minutes."]}}